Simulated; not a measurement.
{"formula": "Sr4YZn5", "space_group": "P4/mmm", "property": "Bader charges", "method": {"name": "r²SCAN, with Bader's analysis of the density", "program": "our DFT code", "known_error": "In our tests on over 100 crystals, our DFT code's and VASP's mean charges of an element differed by 0.01 e in the median, and by about 0.3 e at most, in perchlorates, where our DFT code's match a calculation with all the electrons."}, "notes": ["Sites are numbered by element in the order of the structure's list, and are given only where an element's atoms differ by 0.05 e or more.", "A Bader charge is not an oxidation state: in a salt it's usually smaller, and in an alloy it also counts how the atoms share the space.", "Our own script averages the atoms' charges, and gives any maximum of the density on a bond between two like atoms of a non-metal or metalloid to those atoms.", "Electrons between the atoms, as in an electride, count as an atom's unless the density has a maximum there."], "values": {"mean_charges_e": {"Sr": 1.22, "Y": 1.48, "Zn": -1.27}, "charges_of_unlike_sites_e": {"Zn1": -1.22, "Zn2": -1.35, "Zn3": -1.23}, "mean_basin_volumes_Å3": {"Sr": 21.8, "Y": 18.6, "Zn": 34.2}}, "structure": {"cell": {"a": 3.801, "c": 19.165}, "sites": [["Sr", "2g", 0, 0, 0.19], ["Sr", "2g", 0, 0, 0.3967], ["Y", "1a", 0, 0, 0], ["Zn", "1d", 0.5, 0.5, 0.5], ["Zn", "2h", 0.5, 0.5, 0.0787], ["Zn", "2h", 0.5, 0.5, 0.2946]], "relaxed_in": "r²SCAN", "starting_structure": "a calculated one from the Alexandria database"}, "ground_state": {"method": "r²SCAN", "program": "our DFT code", "energy_above_hull_meV_per_atom": 66, "magnetic_order": "none"}, "run_times": {"this_property": ["Our DFT code, r²SCAN single point with Bader charges (10 atoms, 324 k-points): 28 s on 4 vCPUs (AMD EPYC)."]}}